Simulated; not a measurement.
{"formula": "PtZn2Al", "space_group": "P6_3/mmc", "property": "relaxed structure and formation energy", "method": {"name": "r²SCAN", "program": "dft", "known_error": "On alloys and other crystals with few anions or none in our tests, it missed measured formation enthalpies by 0.05 eV per atom and volumes by 1.5% on average. Its competing phases and elements may have used any of our builds. Put on one zero, their energies agreed within 0.13 meV per atom in nine of ten, but about one magnetic run in fifty ended in another state."}, "notes": ["A learned potential took the relaxation's first steps, and DFT finished it. No distortion of lower symmetry was looked for, except any that an order of spins or orbitals brings, so the crystal may be unstable against one.", "The values with spin–orbit coupling rest on a further run, with no atom moved. All the others leave it out.", "The hull is built from a list of measured and predicted phases of these elements, in the same method. Most of those were relaxed by a learned potential and then loosely by DFT, which in a few left the potential's cell as it was.", "In our tests the cohesive energies of 22 transition metals missed by 0.4 eV per atom on average, and a compound carries its elements' errors in proportion.", "The states at the Fermi level are averaged over about 0.1 eV.", "The formation energy is relative to fcc Pt, hcp Zn and fcc Al.", "Our list of phases has no other structure of this formula, so none was compared."], "structure": {"cell": {"a": 4.22, "c": 8.014}, "sites": [["Pt", "2c", "1/3", "2/3", 0.25], ["Zn", "4f", "1/3", "2/3", 0.5763], ["Al", "2b", 0, 0, 0.25]], "relaxed_in": "r²SCAN", "before_relaxation": {"source": "a calculated one from the Alexandria database", "space_group": "P6_3/mmc", "cell": {"a": 4.272, "c": 8.046}, "sites": [["Pt", "2c", "1/3", "2/3", 0.25], ["Zn", "4f", "1/3", "2/3", 0.5771], ["Al", "2b", 0, 0, 0.25]]}}, "values": {"formation_energy_eV_per_atom": -0.58, "energy_above_hull_meV_per_atom": 37, "cohesive_energy_eV_per_atom": 3.63, "band_gap_eV": 0.0, "states_at_fermi_level_per_eV_per_atom": 0.21, "unenhanced_sommerfeld_coefficient_mJ_per_K2_per_mol_of_atoms": 0.5, "density_g_per_cm3": 9.48, "volume_Å3_per_atom": 15.45, "magnetic_order": "none", "formation_energy_with_spin_orbit_eV_per_atom": -0.571, "band_gap_with_spin_orbit_eV": 0.0, "states_at_fermi_level_with_spin_orbit_per_eV_per_atom": 0.2, "dimensions_of_bonding": 3, "is_polar": false, "nearest_neighbours_Å": {"Pt–Al": 2.44, "Pt–Zn": 2.62}, "neighbours": {"Pt": "3 Al at 2.44 Å and 8 Zn (2 at 2.62 and 6 at 2.81 Å)", "Zn": "4 Pt (1 at 2.62 and 3 at 2.81 Å), 4 Zn (3 at 2.73 and 1 at 2.78 Å) and 3 Al at 2.81 Å", "Al": "3 Pt at 2.44 Å and 6 Zn at 2.81 Å"}, "lowest_mixture_of_other_formulas": [{"formula": "Pt2Zn11", "space_group": "I-43m", "share_of_atoms": 0.542, "formation_energy_eV_per_atom": -0.306, "structure_is_by_analogy": true}, {"formula": "Pt2Al3", "space_group": "P-3m1", "share_of_atoms": 0.417, "formation_energy_eV_per_atom": -1.083, "structure_is_from": "the Materials Project"}, {"formula": "Zn", "share_of_atoms": 0.042}], "energy_above_that_mixture_meV_per_atom": 37}, "notes_on_the_results": {"notes": ["The relaxed crystal is itself among the listed phases, one from Alexandria.", "No lower state came from starting with parallel spins."]}, "run_times": {"relaxation_and_ground_state": ["The learned potential PET-MAD, first guess at the structure, which DFT may not use (8 atoms): 16 s on 4 vCPUs (Intel Xeon).", "r²SCAN single point, 5 runs (8 atoms): from 6 s (405 k-points, spin-polarised, light settings) to 12 s (864 k-points) on 4 vCPUs (AMD EPYC), summing to 44 s.", "r²SCAN relaxation (8 atoms, 405 k-points, 6 steps): 14 s on 4 vCPUs (AMD EPYC).", "r²SCAN single point with band energies (8 atoms, 500 k-points, bands at 158 k-points): 7 s on 4 vCPUs (AMD EPYC).", "r²SCAN single point with density of states (8 atoms, 196 k-points, 1,568-point k-mesh for the density of states): 8 s on 4 vCPUs (AMD EPYC).", "r²SCAN+SOC single point with density of states (8 atoms, 196 k-points, 1,568-point k-mesh for the density of states): 12 s on 16 vCPUs (AMD EPYC).", "Together these used 9.1 vCPU-minutes."]}}